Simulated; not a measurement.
{"formula": "VMn2Ru3", "space_group": "P4/mmm", "property": "optical response and colour of a metal", "method": {"name": "r²SCAN", "program": "dft", "known_error": "In our tests on 21 metals, its reflectance near 633 nm missed the measured one by 4 percentage points in the median, but by 19 to 28 in copper, TiN and AuAl₂, and in an earlier test by 38 in VN."}, "notes": ["The spectrum is that of independent particles, without local fields or spin–orbit coupling. The free electrons' damping isn't calculated, but taken as 0.1 eV. The transitions between bands are smeared by 0.1 eV, and their lifetimes, which would smooth peaks and dips, are left out.", "A reflectance is a flat surface's at normal incidence, and the colour is that of its mirror reflection in daylight. They and ε are means over polarisations. The film is free-standing and has that mean ε, and the sunlight is AM1.5G. The sphere is far smaller than the wavelength, and a value for a range is a mean over photon energy. The dip is the lowest clear local minimum from 390 to 750 nm, and its place is only rough.", "These are the figures of the magnetic order that is given, and can change much with that order. The plasma energy and colour can be far off if the moments are false.", "The lowest plasmon is taken as the first energy at which ε₁ rises through zero with an ε₂ under 2, or under 5 if that zero is sharp. The strongest peak of energy loss can lie far higher. Over 8 eV ε₁ often grazes zero, so the plasmon can be many eV wide, and another zero could have counted. Its energy hasn't been tested against measurement.", "The remaining notes are on the crystal's structure and ground state.", "r²SCAN can give a metal moments that are too large, or that the real one lacks, and can choose the wrong order.", "r²SCAN's large moments on Mn made several metals' volumes over 5% too large in our tests."], "values": {"unscreened_plasma_energy_of_free_electrons_eV": 3.55, "least_unscreened_plasma_energy_over_polarisations_eV": 2.36, "polarisation_of_plasmon_and_onset": "across c", "lowest_plasmon_eV": 10.02, "interband_onset_eV": null, "reflectance_percent": {"450 nm": 63, "550 nm": 64, "633 nm": 62, "650 nm": 62}, "permittivity_at_633_nm": {"ε1": 7.9, "ε2": 41}, "dip_in_reflectance": {"wavelength_nm": 740, "reflectance_percent": 61}, "interband_ε2": {"0.5 eV": 58, "0.75 eV": 54, "1 eV": 58, "1.25 eV": 48, "1.5 eV": 42, "2 eV": 40, "3 eV": 26, "5 eV": 11}, "colour_CIELAB": {"L*": 84, "a*": -2, "b*": 0, "C*": 2}, "sunlight_absorbed_by_an_opaque_piece_percent": 36, "daylight_through_a_10_nm_film_percent": 9, "width_of_hyperbolic_range_eV": 0.0, "absorption_of_a_small_sphere_in_water_um2_per_um3": {"400 to 700 nm": 7.7, "700 to 1350 nm": 2.9}, "mean_interband_ε2_from_800_to_2500_nm": 52}, "structure": {"cell": {"a": 3.006, "c": 8.969}, "sites": [["V", "1a", 0, 0, 0], ["Mn", "2g", 0, 0, 0.3359], ["Ru", "1d", 0.5, 0.5, 0.5], ["Ru", "2h", 0.5, 0.5, 0.159]], "relaxed_in": "r²SCAN", "starting_structure": "a calculated one from the Alexandria database"}, "ground_state": {"method": "r²SCAN", "program": "dft", "energy_above_hull_meV_per_atom": 0, "magnetic_order": "antiferromagnetic"}, "notes_on_the_results": {"notes": ["The free electrons' plasma energy is 3.55 eV (4.0 across c and 2.4 along c). The plasmon is given for light polarised across c, where the crystal conducts best. That polarisation's ε₁ first rises through zero at 0.53 eV, but with an ε₂ of 73 that is too damped to count as a plasmon. The lowest zero that is sharp, or has little loss, is the plasmon at 10.02 eV.", "For light polarised across c, the ε₂ of the transitions between bands is already over 1 at 0.3 eV, the lowest energy that is looked at, so no onset is given. A clear window, in which it stays under 1 just above the plasmon, is looked for only where the plasmon lies under 5 eV.", "At 633 nm, depending on the polarisation, it reflects 62% across c and 64% along c, a contrast of 2 points.", "The absorption of a small sphere of it in water has no strong, clear peak between 0.5 and 5 eV, but rises to 41 μm² per μm³ by 5 eV. The sphere's plasmon needs ε₁ near −3.5 and a small ε₂.", "From 0.3 eV, the lowest energy that is looked at, to 0.53 eV, ε₁ is negative for one polarisation and positive for another, and that is the widest of several such stretches. But to count as hyperbolic it has to be larger in size than ε₂ in both, and no such range is 0.05 eV wide. Within that stretch it comes nearest at 0.38 eV, where ε is −36 + 89i across c and 27 + 70i along c."]}, "run_times": {"this_property": ["r²SCAN single point with independent-particle optics (12 atoms, 512 k-points, 128-point k-mesh for the optics, 204 bands, k·p interpolation between the k-points, spin-polarised): 1.9 min on 16 vCPUs (AMD EPYC)."]}}